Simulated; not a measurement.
{"formula": "FeCl2", "space_group": "C2/m", "property": "refractive index and optical absorption", "method": {"name": "r²SCAN+U+rVV10 by independent particles, moved to HSE06's gap, without excitons, local fields, phonons or spin–orbit coupling", "program": "dft", "known_error": "We have no test on magnets, and in our tests on 54 other crystals with direct gaps over 1.2 eV, it missed the refractive index measured below the gap by 3% on average."}, "notes": ["Those differ slightly, which adds to the error of any difference between the runs, and can by itself fail a check.", "In a magnet one shift for all transitions is crude, and those within an ion's own shell, which colour many such crystals, are missing. Local fields would lower the index and the absorption most for light polarised perpendicular to its layers. In our tests on four layered semiconductors, that index less the one within the layers was 0.2 to 0.6 too high, so a large birefringence may be half the real one, and a small one many times too small or of the wrong sign.", "The onsets share the error of HSE06's gap. In our tests on 44 magnetic insulators of 3d metals, HSE06 missed the measured gap, mostly an edge of absorption, by 0.7 eV on average, and was usually too wide.", "The remaining notes are on the crystal's structure and ground state.", "In our tests on five chlorides and bromides, the gap in r²SCAN with a U was up to 1.5 eV too narrow.", "r²SCAN+U+rVV10 can choose the wrong magnetic order, or give one to a crystal that really has none.", "With a U, an order of the d orbitals can distort a crystal far more than it really does."], "caution": "Some of these results are doubtful; see the notes after them.", "structure": {"cell": {"a": 6.283, "b": 3.543, "c": 5.809, "beta": 90.01}, "sites": [["Fe", "2a", 0, 0, 0], ["Cl", "4i", 0.3343, 0, 0.7622]], "relaxed_in": "r²SCAN+U+rVV10 (U = 2.5 eV on Fe)", "starting_structure": "a calculated one from the Materials Project"}, "values": {"refractive_index_at_long_wavelengths": 1.9, "electronic_permittivity": 3.6, "refractive_index_at_589_nm": 1.94, "refractive_index_at_589_nm_by_polarisation": {"at 6° from c": 1.88, "nearly perpendicular to the bc plane": 1.95, "along b": 1.98}, "birefringence_at_long_wavelengths": 0.085, "birefringence_at_589_nm": 0.096, "abbe_number": 29, "onset_of_direct_absorption_at_1_per_μm_eV": 3.64, "onset_above_band_gap_eV": 0.62, "onset_of_direct_absorption_at_10_per_μm_eV": 5.23, "direct_absorption_at_589_nm_per_μm": 0, "efficiency_of_an_ideal_solar_cell_0.5_μm_thick_by_direct_absorption_percent": 1.3}, "measured": ["Measured on FeCl2 (lawrencite, R-3m): refractive index 1.567 (at 589 nm).", "Measured on FeCl2 (lawrencite, R-3m): refractive index 1.567 (at 589 nm, in the basal plane).", "Measured on FeCl2 (lawrencite, R-3m): refractive index 1.57 (at 589 nm).", "Measured on FeCl2 (lawrencite, R-3m): refractive index 1.567 (at 589 nm, hexagonal crystal)."], "ground_state": {"method": "r²SCAN+U+rVV10", "program": "dft", "energy_above_hull_meV_per_atom": 0, "magnetic_order": "antiferromagnetic"}, "notes_on_the_results": {"notes": ["Every transition is moved up by 0.42 eV, which makes the least direct gap 3.06 eV, as in HSE06. The band gap in HSE06 is 3.03 eV, and without phonons nothing is absorbed between the two. The spectrum's run in the DFT code moved the transitions up by 0.61 eV, and our own script moved them from there to HSE06's direct gap, keeping their dipoles and finding the change in ε₁ by the Kramers–Kronig relation.", "The transition across r²SCAN+U+rVV10's least direct gap is forbidden or nearly so: its Kane energy 2|p|²/m is under 0.01 eV. The first transition at that point whose mean Kane energy is 1 eV or more lies 2.44 eV higher.", "Direct absorption that is under 1 per μm, but can still matter in a thick piece, begins at the least direct gap of 3.06 eV.", "Some polarisation reaches 1 per μm at 3.19 eV, but from 3.46 to 3.62 eV none does, and only at 3.96 eV do they all. The first polarisation lies along b and the last at 25° from c, 90° apart. In between, the strongest absorption falls back to 0.28 per μm, at 3.60 eV.", "Up to 10 eV, the mean ε₂, smoothed, has peaks of 2.0 at 6.2 eV and 5.3 at 8.5 eV.", "The mean indices, the absorption, its onsets and the efficiency are from n and k averaged over the three principal polarisations, whose permittivities are the eigenvalues of the complex tensor. The electronic permittivity is the mean of those eigenvalues in the static limit, and so needn't be the mean index squared.", "Sunlight (AM1.5G) offers 1.7 mA/cm² above the band gap of 3.03 eV, of which a film 500 nm thick on a mirror, with no reflection at its front, absorbs 0.5. With only the radiative loss of a perfect absorber with that gap, a film's efficiency would be 1.3%.", "A weaker band lies below the main absorption, and the onset at 1 per μm may be either's.", "The remaining notes are on the crystal's structure and ground state.", "The crystal's relaxation began in space group P-3m1 with 3 atoms in the primitive cell, and didn't keep that symmetry.", "Learned potentials relaxed some other structures of this formula and put them higher, and DFT didn't calculate them, so one may still be lower."]}, "run_times": {"this_property": ["HSE06 single point with band energies (6 atoms, 60 k-points, bands at 4 k-points, spin-polarised): 15 s on 16 vCPUs (AMD EPYC).", "PBEsol+U single point (6 atoms, 30 k-points, spin-polarised): 15 s on 4 vCPUs (Intel Xeon).", "PBEsol+U single point (6 atoms, 30 k-points, spin-polarised): 7 s on 16 vCPUs (Intel Xeon).", "PBEsol+U search for the lowest filling of the orbitals (6 atoms, 30 k-points, spin-polarised, light settings): 45 s on 4 vCPUs (Intel Xeon).", "HSE06 single point with band energies, 2 runs (6 atoms, 60 k-points, bands at 4 k-points, spin-polarised): 99 s to 5.5 min each on 16 vCPUs (Intel Xeon).", "r²SCAN+U+rVV10 single point with independent-particle optics, 2 runs (6 atoms, 324 k-points, spin-polarised): 15 s (1 k-point for the optics, 22 empty bands) and 1.9 min (36 empty bands) on 16 vCPUs (AMD EPYC).", "Together these used 2.6 vCPU-hours.", "Of these, the runs added for a hybrid functional (methods run: HSE06, PBEsol+U) used 2.1 vCPU-hours.", "Of these, the runs added for an absorption spectrum (methods run: r²SCAN+U+rVV10) used 34 vCPU-minutes.", "A calculation may also rest on runs that weren't added for it."]}}